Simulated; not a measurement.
{"formula": "SrPt2Cu3", "space_group": "P6/mmm", "property": "orbital make-up of the electronic states", "method": {"name": "r²SCAN, with Löwdin's projections of the states", "program": "our DFT code", "known_error": "In our tests on 61 crystals, our DFT code and VASP agreed within 0.05 eV on a centre and 1 point on a share nine times in ten, but another choice of orbitals often changes a share by 10 to 60% of itself, and typically moves a centre by 0.1 eV, or by 0.3 for an early metal's d and 0.7 for a metal's p."}, "notes": ["Our DFT code projects the states on free atoms' orbitals, made orthogonal by Löwdin's method, and our own script averages over energy, so counts and shares are approximate.", "A shell's centre is the mean energy of the middle 80% of its filled states, over all its element's atoms, and its marks are the means around their 10% and 90% points. Its count includes its share of the bonds, so a formally empty shell has one too.", "Energies are from the Fermi level, and states are counted down to −12 eV. A shell may have gaps between its marks, so its centre is a mean and needn't be a level. Weight in a distant band can pull a mark far out, and the centre too.", "Densities of states are of both spins, and are converged to about 5%, except beside narrow peaks and in dips. Those at the Fermi level are averaged over about 0.1 eV, so beside a steep edge they take in its tail.", "The empty d shell of Sr is projected on for the shares, and not for the counts.", "The d shell of Sr is wide enough to take in part of the neighbours' states, so its weight at the Fermi level can be too high.", "These states are calculated without spin–orbit coupling, which would split Pt 5d."], "caution": "Some of these results are doubtful; see the notes after them.", "structure": {"cell": {"a": 5.322, "c": 4.138}, "sites": [["Sr", "1a", 0, 0, 0], ["Pt", "2c", "1/3", "2/3", 0], ["Cu", "3g", 0.5, 0, 0.5]], "relaxed_in": "r²SCAN", "starting_structure": "a calculated one from the Alexandria database"}, "values": {"filled_shells": {"Pt 5d": {"electrons_per_atom": 9.4, "centre_eV": -2.74, "lower_mark_eV": -4.6, "upper_mark_eV": -0.9}, "Cu 3d": {"electrons_per_atom": 9.8, "centre_eV": -2.56, "lower_mark_eV": -4.0, "upper_mark_eV": -1.3}}, "states_at_the_fermi_level_per_eV_per_atom": 0.32, "mean_states_per_eV_per_atom_in_ranges_from_the_fermi_level": {"−1.5 to 0 eV": 1.28, "−0.3 to 0 eV": 0.41, "0 to 0.3 eV": 0.33, "0 to 1.5 eV": 0.3}, "shares_at_the_fermi_level_percent": {"Pt 5d": 26, "Cu 3d": 17, "Sr 4d": 12, "the rest": 45}, "states_at_the_fermi_level_per_eV_per_atom_of_its_element": {"Sr 4d": 0.23, "Pt 5d": 0.25, "Cu 3d": 0.11}}, "ground_state": {"method": "r²SCAN", "program": "our DFT code", "energy_above_hull_meV_per_atom": 93, "magnetic_order": "none"}, "notes_on_the_results": {"notes": ["Within 1.5 eV of the Fermi level the density of states, per eV and atom and averaged over about 0.1 eV, is highest (3.35) at −1.40 eV. It stays above half of that from −1.63 to −1.18 eV, which reaches beyond those 1.5 eV. Within 1.5 eV of the Fermi level it is lowest (0.20) at +0.70 eV.", "The rest of the states lies in shells that aren't named, such as most elements' outer s, or in no orbital, as between the atoms. At the Fermi level it is so large that the named shells are a poor description. Most metals' empty p shells aren't projected on, so their neighbours' counts and shares take in part of that weight."]}, "run_times": {"this_property": ["Our DFT code, r²SCAN single point with density of states, 2 runs (6 atoms, 576 k-points, 3,136-point k-mesh for the density of states): 28 to 34 s each on 4 vCPUs (AMD EPYC).", "Of these, the runs added for the analysis of the shells (methods run: r²SCAN) used 1.9 vCPU-minutes.", "Of these, the runs added for the analysis of the Fermi level (methods run: r²SCAN) used 2.3 vCPU-minutes.", "A calculation may also rest on runs that weren't added for it."]}}